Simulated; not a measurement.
{"formula": "MoSe2", "space_group": "P6_3/mmc", "property": "a dopant's or impurity's charge states, levels and formation energy", "of": {"defect": "interstitial O"}, "series": ["Guests between the atoms in MoSe2 (P6_3/mmc)", "O between the atoms in different crystals"], "results": {"r²SCAN+rVV10": {"method": {"name": "r²SCAN+rVV10 supercell at one k-point, searched from several starting structures in PBEsol, corrected for its size, and set against HSE06's band edges, with the energies of the states that are stable or nearly so from a larger supercell of 114 atoms at four k-points", "program": "VASP 6.6.1 for the supercells and the alignment of the band edges, and our DFT code for the host's permittivities, gap in HSE06 and competing phases, with our own scripts for the search, the relaxations and the size correction", "known_error": "As it's run here, against 10 measured levels of interstitials (all in Si or Ge), this method was 0.08 eV off on average, or 7% of the gap (18% at worst), where guessing mid-gap is 27% off. Any that it didn't find in the gap (2) count as at its edge. That passed our mark. The tests of the method as it's run here weren't blind: the calculation, and our rules for which values count, were refined after results on those cases had been seen, though nothing was fitted to them. Formation energies were checked only for 8 interstitial 3d metals in Si, and were 0.43 eV (16%) from measured ones on average, and mostly too low.", "formation_energies": "They are VASP's, all raised by 0.06 eV, which is our DFT code's difference from it on single points at a charge of 0, each with its own elements. That is because VASP's PAW files here are lighter."}, "values": {"host_band_gap_in_HSE06_eV": 1.39, "stable_charges": [0, -1], "transition_levels": [{"charges": "0/-1", "above_valence_band_eV": 1.33, "below_conduction_band_eV": 0.06}], "formation_energy_with_fermi_level_at_valence_band_top_eV": {"+1": 3.12, "0": 2.17, "-1": 3.5, "-2": 5.33}, "formation_energy_with_fermi_level_in_mid_gap_eV": 2.17, "growth_for_these_energies": {"favours_the_defect": "most", "chemical_potentials_from_elements_at_0_K_eV": {"O": -2.11}, "in_equilibrium_with": ["elemental Se", "solid MoO₂ from the Materials Project"]}, "unpaired_electrons": {"0": 0, "-1": 1}}, "bader_charges": {"method": "Bader's partition of r²SCAN+rVV10's density in our DFT code, on VASP's structures and spins, in units of e. They are usually much smaller than formal charges.", "by_the_cell's_charge": {"0": {"guest": -1.13, "nearest_neighbours": [{"element": "Mo", "count": 3, "mean_charge": 1.32, "in_the_perfect_crystal": 1.07}]}, "−1": {"guest": -1.12, "nearest_neighbours": [{"element": "Mo", "count": 3, "mean_charge": 1.3, "in_the_perfect_crystal": 1.07}]}}}, "second_code": {"method": "Our DFT code repeated the stable states in r²SCAN+rVV10 as single points on VASP's structures and spins, with its own PAW files and its own energies of the elements. It then searched each for a lower electronic state, with the spin free and the atoms held. The structures, the band edges, any change in a larger supercell and any hydrogen-like estimate are taken from the first calculation, so those aren't checked.", "levels_above_valence_band": {"(0/−1)": {"VASP_eV": 1.33, "dft_eV": 1.34, "difference_as_percent_of_the_gap": 0.6}}, "formation_energy_from_the_elements_in_mid_gap": {"VASP_eV": 0.0, "dft_eV": 0.06}, "search_by_charge": {"0": "It found no state more than 0.05 eV lower.", "−1": "It found no state more than 0.05 eV lower."}}, "g0w0": {"method": "Our DFT code ran G₀W₀ from r²SCAN, without spin–orbit coupling, on the host's own cell, with a k-mesh of 5×5×2, and on the defect's closed shells, with the supercell's 54 sites and one k-point. A closed shell's quasiparticle gives the level with the atoms held, and our own code corrects that for the cell's size, taking its charge as a point. It also adds the change that treating the layers as dielectric slabs makes to r²SCAN+rVV10's level in that cell. VASP's energy of the relaxation that follows is added where an electron leaves, and subtracted where one arrives. A level that takes several electrons at once is the mean of its steps. These levels weren't converged in the cell's size or checked against measurements, and a d or f level can depend strongly on the functional from which G₀W₀ starts.", "host's_gap_eV": 1.3, "levels": {"(0/−1)": {"r²SCAN+rVV10's_level_as_percent_of_HSE06's_gap": 95, "G₀W₀'s_level_above_its_valence_band_eV": 1.34, "as_percent_of_its_gap": 103, "steps": [{"from_charge": 0, "to_charge": -1, "G₀W₀'s_level_with_the_atoms_held_eV": 1.38, "r²SCAN+rVV10's_relaxation_energy_eV": 0.02, "change_in_a_larger_supercell_eV": -0.02}]}}}}, "HSE06": {"method": {"name": "HSE06 supercell at one k-point, with the atoms relaxed from where r²SCAN+rVV10 left them after a search in PBEsol, and corrected for its size, with r²SCAN+rVV10's changes of energy in a larger supercell of 114 atoms at four k-points", "program": "Our DFT code, after the semilocal runs in VASP 6.6.1, with our own scripts for the search, the relaxations and the size correction", "known_error": "As it's run here, against 9 measured levels of interstitials (all in Si or Ge), this method was 0.13 eV off on average, or 12% of the gap (28% at worst), where guessing mid-gap is 26% off. Any that it didn't find in the gap (2) count as at its edge. That missed our pass mark, since it lacked over a fifth of the levels. It gave no value for 1 more. The tests of the method as it's run here weren't blind: the calculation, and our rules for which values count, were refined after results on those cases had been seen, though nothing was fitted to them."}, "values": {"host_band_gap_eV": 1.41, "stable_charges": [0, -1], "transition_levels": [{"charges": "0/-1", "above_valence_band_eV": 1.32, "below_conduction_band_eV": 0.1}]}}, "DD-RSH-CAM": {"method": {"name": "DD-RSH-CAM supercell at one k-point, with the atoms relaxed from where r²SCAN+rVV10 left them after a search in PBEsol, and corrected for its size, with r²SCAN+rVV10's changes of energy in a larger supercell of 114 atoms at four k-points", "program": "Our DFT code, after the semilocal runs in VASP 6.6.1, with our own scripts for the search, the relaxations and the size correction", "known_error": "As it's run here, against 9 measured levels of interstitials (all in Si or Ge), this method was 0.23 eV off on average, or 20% of the gap (54% at worst), and mostly too high, where guessing mid-gap is 26% off. Any that it didn't find in the gap (2) count as at its edge. That missed our pass mark, since it lacked over a fifth of the levels. It gave no value for 1 more. The tests of the method as it's run here weren't blind: the calculation, and our rules for which values count, were refined after results on those cases had been seen, though nothing was fitted to them."}, "values": {"host_band_gap_eV": 1.38, "stable_charges": [0, -1], "transition_levels": [{"charges": "0/-1", "above_valence_band_eV": 1.27, "below_conduction_band_eV": 0.11}]}}}, "agreement": "The functionals r²SCAN+rVV10, HSE06 and DD-RSH-CAM agree that this defect can turn negative (an acceptor level), and that it is stable at a charge of 0 and −1. A level counts here however deep it is, and needn't dope the crystal. The one level that can be compared is (0/−1): r²SCAN+rVV10, HSE06 and DD-RSH-CAM put it 96%, 94% and 92% of the way up their gaps, and differ by 4% of the gap. These results aren't independent: the hybrids start from r²SCAN+rVV10's structures and spins, or from each other's, and try no other charge, and r²SCAN+rVV10 takes HSE06's band edges.", "formation_energy_from_the_elements_in_mid_gap": {"about": "The guest comes from its element at 0 K, and any atom that it replaces returns to its own, so no compound limits their chemical potentials. The Fermi level is in the middle of HSE06's gap, and each method has its own lowest charge there. The elements have r²SCAN's structures and magnetic orders in each method, but for weak moments and moves worth under 0.05 eV, and any change that r²SCAN found in a larger supercell is added in each. Unless it's noted otherwise, the r²SCAN and rev-vdW-DF2 values are VASP's, shifted by our DFT code's difference from it on single points in r²SCAN. The HSE06 value comes from the same code and supercells as its levels, with no dispersion forces. The rev-vdW-DF2 value comes from single points in VASP on r²SCAN's structures and spins, at each charge within 0.5 eV of the lowest in r²SCAN. HSE06's and rev-vdW-DF2's formation energies haven't been checked against measurements.", "r²SCAN+rVV10": {"program": "VASP, shifted towards our DFT code", "charge": 0, "energy_eV": 0.06}, "HSE06": {"program": "our DFT code", "charge": 0, "energy_eV": 0.59, "by_charge_with_fermi_level_at_valence_band_top_eV": {"0": 0.59, "−1": 1.91}}, "rev-vdW-DF2": {"program": "VASP, shifted towards our DFT code", "charge": 0, "energy_eV": -0.13}, "agreement": {"on_the_sign": "they disagree", "spread_eV": 0.72, "spread_as_percent_of_the_mean_size": 277}}, "explaining_quantities": {"about": "These are for the first supercell, and the charges that came out stable, except those whose energy is only an estimate. Each functional relaxes from the last one's structure, and stops once it's predicted to gain under 8 meV more (16 in r²SCAN, after its first step), so distances may be a few hundredths of an Å off its own minimum, or still the last one's. One k-point can split bonds that should be equal, by as much as 6% for a soft centre in a narrow gap, and so a splitting of that size doesn't show a real distortion. A guest's move off its site may be false too. Orbitals are Kohn–Sham ones at the supercell's one k-point, which misses the band edges, and count from that functional's own valence-band top with no correction for the cell's charge, so they aren't transition levels. The nearest atoms needn't all be bonded.", "host_band_edges_on_r²SCAN+rVV10's_structure_with_the_mean_potentials_aligned": {"r²SCAN+rVV10": {"valence_band_top_eV": 0.0, "conduction_band_bottom_eV": 0.98}, "HSE06": {"valence_band_top_eV": -0.24, "conduction_band_bottom_eV": 1.15}}, "host_static_permittivity_in_r²SCAN_principal_values": [6.8, 16.4, 16.4], "r²SCAN+rVV10": {"moments_and_shares": "within VASP's atomic spheres", "by_charge": {"0": {"no_atom_moved_in_this_functional": true, "nearest_atoms_Å": {"Mo": [1.98, 1.98, 1.98], "Se": [2.65]}, "largest_move_of_a_host_atom_Å": 0.14, "the_cell's_moment_μB": 0, "highest_filled_orbital": {"eV": -0.18, "percent_on_the_guest": 12}, "lowest_empty_orbital": {"eV": 1.04, "percent_on_the_guest": 1}}, "-1": {"no_atom_moved_in_this_functional": true, "nearest_atoms_Å": {"Mo": [1.98, 1.99, 2.0], "Se": [2.64]}, "largest_move_of_a_host_atom_Å": 0.13, "the_cell's_moment_μB": 1, "moment_on_the_guest_μB": 0.0, "highest_filled_orbital": {"eV": 1.06, "percent_on_the_guest": 1}, "lowest_empty_orbital": {"eV": 1.23, "percent_on_the_guest": 0}}}}, "HSE06": {"moments_and_shares": "Hirshfeld's and Voronoi's, in our DFT code", "by_charge": {"0": {"no_atom_moved_in_this_functional": true, "nearest_atoms_Å": {"Mo": [1.97, 1.98, 1.98], "Se": [2.63]}, "largest_move_of_a_host_atom_Å": 0.14, "the_cell's_moment_μB": 0, "highest_filled_orbital": {"eV": -0.25, "percent_on_the_guest": 5}, "lowest_empty_orbital": {"eV": 1.47, "percent_on_the_guest": 2}}, "-1": {"nearest_atoms_Å": {"Mo": [1.98, 1.99, 1.99], "Se": [2.62]}, "largest_move_of_a_host_atom_Å": 0.12, "the_cell's_moment_μB": 1, "moment_on_the_guest_μB": 0.01, "highest_filled_orbital": {"eV": 1.17, "percent_on_the_guest": 2}, "lowest_empty_orbital": {"eV": 1.69, "percent_on_the_guest": 0}}}}, "DD-RSH-CAM": {"moments_and_shares": "Hirshfeld's and Voronoi's, in our DFT code", "by_charge": {"0": {"no_atom_moved_in_this_functional": true, "nearest_atoms_Å": {"Mo": [1.97, 1.98, 1.98], "Se": [2.63]}, "largest_move_of_a_host_atom_Å": 0.14, "the_cell's_moment_μB": 0, "highest_filled_orbital": {"eV": -0.23, "percent_on_the_guest": 5}, "lowest_empty_orbital": {"eV": 1.44, "percent_on_the_guest": 2}}, "-1": {"nearest_atoms_Å": {"Mo": [1.98, 1.99, 1.99], "Se": [2.63]}, "largest_move_of_a_host_atom_Å": 0.13, "the_cell's_moment_μB": 1, "moment_on_the_guest_μB": 0.0, "highest_filled_orbital": {"eV": 1.08, "percent_on_the_guest": 2}, "lowest_empty_orbital": {"eV": 1.66, "percent_on_the_guest": 0}}}}}, "structure": {"host": {"relaxed_in": "r²SCAN+rVV10", "relaxed_by": "our DFT code", "cell": {"a": 3.305, "c": 13.093}, "sites": [["Mo", "2c", "1/3", "2/3", 0.25], ["Se", "4f", "1/3", "2/3", 0.6234]], "starting_structure": "a calculated one from the Materials Project"}, "defect_in_r²SCAN+rVV10": {"supercell_vectors_Å": [[9.916, 0.0, 0.0], [4.958, 8.588, 0.0], [0.0, 0.0, 13.093]], "the_16_nearest_atoms_from_the_guest_by_charge_Å": {"0": [["Mo", -1.71, -0.99, 0.0], ["Mo", 1.72, -0.99, 0.0], ["Mo", 0.0, 1.98, 0.0], ["Se", 1.76, 1.02, -1.7], ["Se", 0.01, -2.03, -1.71], ["Se", -1.75, 1.02, 1.71], ["Se", 0.01, -2.03, 1.71], ["Se", 1.76, 1.02, 1.7], ["Se", -1.76, 1.03, -1.71], ["Mo", 3.33, 1.93, 0.0], ["Mo", 0.0, -3.86, 0.0], ["Mo", -3.34, 1.93, 0.0], ["Se", -3.3, -1.91, 1.69], ["Se", -3.3, -1.91, -1.69], ["Se", 3.33, -1.91, -1.68], ["Se", 3.33, -1.91, 1.69]], "-1": [["Mo", -1.72, -0.99, 0.0], ["Mo", 1.73, -1.0, 0.0], ["Mo", 0.0, 2.0, 0.01], ["Se", 1.76, 1.02, -1.68], ["Se", 0.0, -2.02, -1.7], ["Se", 1.76, 1.02, 1.69], ["Se", -1.75, 1.01, 1.71], ["Se", -1.75, 1.01, -1.7], ["Se", 0.0, -2.02, 1.71], ["Mo", -3.34, 1.93, 0.0], ["Mo", 0.01, -3.86, 0.01], ["Mo", 3.35, 1.94, 0.0], ["Se", -3.32, -1.91, -1.68], ["Se", -3.32, -1.91, 1.69], ["Se", 3.33, -1.91, -1.69], ["Se", 3.33, -1.91, 1.69]]}}}, "notes": {"on all the methods": ["Charges from +2 to −2 were calculated, in a supercell of 54 atoms whose images lie 9.9 Å apart. There, at one mean-value k-point, away from Γ, VASP relaxed 59 defect structures with PBEsol, and then, with r²SCAN+rVV10, the best at each charge that the defect held. A relaxation stops, often at its first step in the second functional, once it is predicted to gain under 4 meV more in the first or 8 meV in the second (16 after its first step), and that gain is counted. One that runs out of steps may have up to 50 meV left. The size correction (after Kumagai and Oba) uses a static permittivity of 6.8 to 16.4 by axis. That correction takes the crystal as uniform, and served for the search's comparisons of sites, structures and spins in PBEsol and r²SCAN+rVV10, and for relaxation energies. For the formation energies and levels it was then replaced, in each functional and supercell, by a like correction for a Gaussian charge in a stack of dielectric slabs, one for each layer, with 0.6 Å of vacuum between them and the same overall permittivities. That includes a dipole across the nearest gap between layers, whose size was matched to the far atoms' potentials. None of the tests against measurements used the slabs. Of the structures in PBEsol, 36 began from random places, at charges of 0, −1 and −2, and two of these came to no usable end. Where PBEsol left other forms near the best there, the lowest few were relaxed in r²SCAN+rVV10 too. Last, five in PBEsol began from the best structure of a nearby charge. That stage found no clearly lower state that is counted.", "Each layer's mean position in its plane was held, since in a supercell one defect can make whole layers slide, as it couldn't in a large crystal.", "Only its likeliest places and some random ones were calculated, so a lower one may have been missed.", "A guest that takes a host atom's site, and leaves that atom between the others, can count as this defect too, but the search often misses such forms. The values aren't compared with those of the two as separate defects, which may cost less.", "Only the nearest neighbours are listed, so longer bonds may be left out.", "Every value leaves out spin–orbit coupling, which in r²SCAN+rVV10 hardly changes the host's gap.", "The host was relaxed with its symmetry kept. On a coarser k-mesh that both codes took, VASP's gap with the supercell's PAW files differs from our DFT code's in HSE06 by −0.001 eV (−0.1%), and in DD-RSH-CAM by +0.014 eV (+1.0%).", "DD-RSH-CAM's share of exact exchange comes from the electronic permittivity in r²SCAN, and wasn't made self-consistent. Fitted to the screening in the random-phase approximation on r²SCAN's bands, its inverse range is 1.35 Å⁻¹.", "The search can still miss a lower structure. In 91 settled defects of a random sample, twelve further random starting structures at each charge that they held lowered the least energy at some Fermi level by over 0.1 eV in 11, in r²SCAN's first supercell. The median of those falls was 0.4 eV (17% of the gap), and the largest 1.9 eV. Counting unstable charges too, 27 of 424 states fell by over 0.1 eV. This record's values include no such further random structures.", "To scale any error here, 0.1 eV is 7.2% of this crystal's gap in HSE06. The tests and other runs of ours that the methods' notes cite mostly used earlier builds of the programs."], "on r²SCAN+rVV10": ["Aligned by the mean electrostatic potential, HSE06's valence-band top lies 0.24 eV below r²SCAN+rVV10's, and its conduction-band bottom 0.18 eV above r²SCAN+rVV10's, whose gap is 0.98 eV with the supercell's settings. Unless it is said below, a deep level stays put while those edges move, so its depth changes by that edge's shift.", "With r²SCAN+rVV10, VASP also relaxed the states that are stable or nearly so in a larger supercell, of 114 atoms whose images lie 14.4 Å apart, and corrected them likewise. That changed their energies by −0.01 eV at 0 and −0.03 eV at −1. In that cell they and the perfect crystal were last relaxed with four k-points in place of one, which by itself changed their energies by up to 0.05 eV. The results include those changes, while the structures are the first cell's. Any other charge takes the change of the nearest one that was repeated. Counting from the valence-band top, the first cell alone gave (0/−1) at 1.35 eV.", "Where one more hole or electron leaves the structure and the other spins much as they were, the number of such carriers that are taken to move with their band edge grows by at most one, and beyond the stable charges it doesn't fall. ", "At a charge of −1, with one unpaired electron and 62% of the atoms' spin on four Mo, it has 3 Mo at 1.99 Å. At a charge of 0, it has 3 Mo at 1.98 Å.", "From its element at 0 K, whatever else that would form, it costs 2.11 eV less.", "With the Fermi level at the valence-band top, the formation energy is 3.43 eV at a charge of +2. By these runs that charge is never stable, and in a larger cell the defect may not keep it.", "O₂ is taken as no richer than at 1000 K and 1 bar, and all else is at 0 K.", "At a charge of +1 and −2, where it isn't stable, the last carriers may be the band's own, which only so small a cell holds near the defect. The level (0/−1) lies inside r²SCAN's own conduction band, and would leave the gap if it moved with that edge to HSE06's. The level (0/−1) lies so near the conduction-band bottom that the charge −1 may not be stable.", "The chemical potentials rest on energies at 0 K in r²SCAN+rVV10, by our DFT code, of the elements, the host and any competing phases, each relaxed within its symmetry and searched for lower magnetic states in small cells. Those phases were picked from lists of known and predicted crystals by earlier calculations and learned potentials' estimates, so one may have been missed. Unmeasured cells that seem to be only the host with a little of the guest weren't counted."], "on HSE06": ["Our DFT code then relaxed the perfect cell and five of the defect's structures in HSE06, on the same lattice but without dispersion forces. The perfect cell's atoms moved by up to 0.02 Å, which gained 0.16 eV, and the defect's structures were given the same moves beforehand. The valence-band top and the gap of 1.41 eV are HSE06's by our DFT code for the crystal's own cell, whose atoms were relaxed likewise, but on a k-mesh and with its symmetry kept. That widened the gap by 0.02 eV.", "At each structure's end our DFT code searched for a lower electronic state, with the net spin free. The atoms were held in that search, so it can miss a state that is lower only once they have moved. At a charge of −2 the state that counts is that search's, with two unpaired electrons, and lies 0.12 eV below the state with no net spin from which the search began, which is part of its gain on relaxing.", "With r²SCAN+rVV10, VASP also relaxed the states that are stable or nearly so in a larger supercell, of 114 atoms whose images lie 14.4 Å apart, and corrected them likewise. That changed their energies by −0.01 eV at 0 and −0.03 eV at −1. In that cell they and the perfect crystal were last relaxed with four k-points in place of one, which by itself changed their energies by up to 0.05 eV. HSE06 wasn't run in that cell, and its energies at those charges are given the same changes. Any other charge takes the change of the nearest one that was repeated.", "As the Fermi level rises through the gap, the defect's charge goes from 0 to −1. (0/−1) lies 1.32 eV above the valence-band top and 0.10 eV below the conduction-band bottom. No positive state was found to be stable in the gap.", "Counting from the valence-band top, the study from r²SCAN+rVV10's energies, in HSE06's gap of 1.39 eV on r²SCAN's structure, has (0/−1) at 1.33 eV.", "At a charge of −1, with one unpaired electron and 70% of the atoms' spin on four Mo, it has 3 Mo at 1.99 Å. At a charge of 0, it has 3 Mo at 1.98 Å.", "The defect's own relaxation in HSE06 gained 0.01 eV at +2, 0.01 eV at +1, 0.00 eV at 0, 0.01 eV at −1 and 0.12 eV at −2.", "The level (0/−1) lies so near the conduction-band bottom that the charge −1 may not be stable."], "on DD-RSH-CAM": ["Our DFT code then relaxed the perfect cell and five of the defect's structures in DD-RSH-CAM, on the same lattice but without dispersion forces. The perfect cell's atoms moved by up to 0.02 Å, which gained 0.14 eV, and the defect's structures were given the same moves beforehand. The valence-band top and the gap of 1.38 eV are DD-RSH-CAM's by our DFT code for the crystal's own cell, whose atoms were relaxed likewise, but on a k-mesh and with its symmetry kept. That widened the gap by 0.02 eV. DD-RSH-CAM's share of exact exchange falls from 100% at short range to 8% at long range, which is the inverse of the crystal's electronic permittivity, and is half way between at 0.4 Å. Where a band edge is made of d levels whose shell isn't full, DD-RSH-CAM's gap can be far too wide: by 1 to 3 eV in the monoxides from MnO to NiO (Liu et al., 2020, J. Phys.: Condens. Matter 32, 015502). In our tests it is 0.7 eV too wide in TiO₂, whose shell is empty, and in LiCoO₂, whose cobalt has no moment, it is 6.5 eV where HSE06 gives 4.2.", "At each structure's end our DFT code searched for a lower electronic state, with the net spin free. The atoms were held in that search, so it can miss a state that is lower only once they have moved. At a charge of −2 that search didn't finish.", "With r²SCAN+rVV10, VASP also relaxed the states that are stable or nearly so in a larger supercell, of 114 atoms whose images lie 14.4 Å apart, and corrected them likewise. That changed their energies by −0.01 eV at 0 and −0.03 eV at −1. In that cell they and the perfect crystal were last relaxed with four k-points in place of one, which by itself changed their energies by up to 0.05 eV. DD-RSH-CAM wasn't run in that cell, and its energies at those charges are given the same changes. Any other charge takes the change of the nearest one that was repeated.", "As the Fermi level rises through the gap, the defect's charge goes from 0 to −1. (0/−1) lies 1.27 eV above the valence-band top and 0.11 eV below the conduction-band bottom. No positive state was found to be stable in the gap.", "Counting from the valence-band top, the study from r²SCAN+rVV10's energies, in HSE06's gap of 1.4 eV, has (0/−1) at 1.33 eV. That puts (0/−1) 0.06 eV below HSE06's conduction-band bottom.", "At a charge of −1, with one unpaired electron and 81% of the atoms' spin on five Mo, it has 3 Mo at 1.99 Å. At a charge of 0, it has 3 Mo at 1.98 Å.", "The defect's own relaxation in DD-RSH-CAM gained 0.01 eV at +2, 0.01 eV at +1, 0.00 eV at 0, 0.01 eV at −1 and 0.01 eV at −2.", "The level (0/−1) lies so near the conduction-band bottom that the charge −1 may not be stable."]}, "run_times": ["HSE06 single point, with a search for lower states, in our DFT code (54 atoms): 1,035 s on 8 vCPUs (Intel Xeon).", "HSE06 relaxation, with a search for lower states, in our DFT code, 6 runs (54 to 55 atoms): 713 to 6,733 s each on 8 vCPUs (AMD EPYC, Intel Xeon).", "HSE06 band edges of the host in our DFT code, 2 runs (6 atoms): 13 to 35 s each on 16 vCPUs (AMD EPYC, Intel Xeon).", "HSE06 relaxation of the host's own cell in our DFT code (6 atoms): 10 s on 8 vCPUs (AMD EPYC).", "DD-RSH-CAM single point, with a search for lower states, in our DFT code (54 atoms): 1,209 s on 8 vCPUs (AMD EPYC).", "DD-RSH-CAM relaxation, with a search for lower states, in our DFT code, 6 runs (54 to 55 atoms): 926 to 10,021 s each on 8 vCPUs (AMD EPYC, Intel Xeon).", "DD-RSH-CAM band edges of the host in our DFT code, 2 runs (6 atoms): 21 to 41 s each on 16 vCPUs (AMD EPYC, Intel Xeon).", "DD-RSH-CAM relaxation of the host's own cell in our DFT code (6 atoms): 13 s on 8 vCPUs (AMD EPYC).", "HSE06 single point of a reference in our DFT code (2 atoms): 10 s on 8 vCPUs (AMD EPYC).", "r²SCAN+rVV10 single point, with a search for lower states, in our DFT code, 3 runs (54 to 55 atoms): 214 to 355 s each on 8 vCPUs (AMD EPYC, Intel Xeon).", "r²SCAN+rVV10 single point of a reference in our DFT code (2 atoms): 19 s on 8 vCPUs (AMD EPYC).", "G₀W₀ of the host in our DFT code (6 atoms): 40 s on 16 vCPUs (Intel Xeon).", "G₀W₀ of a doped supercell in our DFT code (55 atoms): 117 s on 16 vCPUs (Intel Xeon)."]}